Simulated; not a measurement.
{"formula": "CaCu3O4", "space_group": "Pm-3n", "property": "dielectric response", "method": {"name": "PBEsol+U (U = 7 eV on Cu) perturbation theory, at 0 K, in its magnetic order and averaged over that order's domains", "program": "dft", "known_error": "In our tests of PBEsol on magnetic insulators, nearly all with a U, the electronic permittivity was typically 17% above the measured one (17 crystals, whose mean errors ran from 5 to 40%), and the static one typically 15% off, mostly too high, and at worst by about 43% (19, many measured at room temperature)."}, "notes": ["The indices and the reflectance, at normal incidence, hold well below the gap and above the vibrations, and the polarisability is by Clausius and Mossotti's relation.", "Tensors have x along a and y in the plane of a and b, and a Born tensor is that of the atom at its site's listed position, with a row for each direction of the field.", "The listed frequencies are harmonic, at Γ and transverse, with each degenerate set given once. Stability away from Γ wasn't calculated.", "The remaining notes are on the crystal's structure and ground state.", "r²SCAN can choose the wrong magnetic order, or give one to a crystal that really has none."], "caution": "Some of these results are doubtful; see the notes after them.", "structure": {"cell": {"a": 5.544}, "sites": [["Ca", "2a", 0, 0, 0], ["Cu", "6c", 0.25, 0, 0.5], ["O", "8e", 0.25, 0.25, 0.25]], "relaxed_in": "r²SCAN", "starting_structure": "a calculated one from the Materials Project"}, "values": {"static_permittivity": 14.5, "electronic_permittivity": 10.4, "ionic_permittivity": 4.07, "refractive_index": 3.23, "principal_refractive_indices": [3.232, 3.232, 3.232], "birefringence": 0.0, "reflectance_below_the_gap": 0.278, "electronic_polarisability_Å3_per_formula_unit": 15.5, "static_permittivity_tensor": [[14.5, 0, 0], [0, 14.5, 0], [0, 0, 14.5]], "electronic_permittivity_tensor": [[10.4, 0, 0], [0, 10.4, 0], [0, 0, 10.4]], "born_charges_e": [{"site": "Ca", "mean": 2.45}, {"site": "Cu", "mean": 1.71, "tensor": [[0.5, 0, 0], [0, 2.31, 0], [0, 0, 2.31]]}, {"site": "O", "mean": -1.89, "tensor": [[-1.89, 0.23, 0.23], [0.23, -1.89, 0.23], [0.23, 0.23, -1.89]]}], "infrared_active_frequencies_cm-1": [157, 235, 377, 508], "permittivity_that_each_adds": [0.05, 0.48, 1.95, 1.59], "other_optical_frequencies_cm-1": [142, 153, 179, 193, 206, 247, 308, 332, 344, 420, 469, 501, 518, 542], "highest_polar_longitudinal_frequency_cm-1": 552}, "ground_state": {"method": "r²SCAN", "program": "dft", "energy_above_hull_meV_per_atom": 0, "magnetic_order": "antiferromagnetic"}, "notes_on_the_results": {"notes": ["Perturbation theory here doesn't take r²SCAN with spin, so the crystal was relaxed again in PBEsol+U, with a U of 7 eV on Cu. These results are for that crystal, and the structure that is given is the one from which it began. The new cell is 0.4% larger, and its gap on the k-mesh is 0.44 eV.", "Of the 4.07 that the ions add to the mean permittivity, 1.95 comes from the vibration at 377 cm⁻¹ (kinetic energy 85% O), 1.59 from that at 508 cm⁻¹ (84% O and 16% Cu) and 0.48 from that at 235 cm⁻¹ (74% Ca and 20% Cu). The polar vibrations' mean frequency, weighted by what each adds and taken over inverse squares, is 375 cm⁻¹. That leaves out those under 235 cm⁻¹, which together add only 0.05.", "The lowest optical vibration's kinetic energy is 72% Cu and 28% O, and the highest one's 99% O.", "With so narrow a gap the electronic permittivity can be far off.", "The structure's symmetry forbids piezoelectricity.", "A separate calculation in HSE06, on the structure that is given, gave a mean electronic permittivity of 5.51. HSE06 was usually the nearer to measurement in our tests on magnets, so this record's electronic permittivity and indices may be too high by more than its known error says. But with so narrow a gap HSE06's can be far off too.", "The remaining notes are on the crystal's structure and ground state.", "In its magnetic order, a distortion strains the crystal by up to 0.2% and shifts atoms by up to 0.03 Å, which is averaged out in the structure that is given.", "Without a U, the gap in r²SCAN of a compound with moments on an open d shell can be several times too narrow."]}, "run_times": {"this_property": ["PBEsol+U single point, 2 runs (32 atoms, 24 k-points, spin-polarised): 16 to 33 s each on 4 vCPUs (AMD EPYC).", "PBEsol+U single point (32 atoms, 128 k-points, spin-polarised): 26 s on 16 vCPUs (Intel Xeon).", "PBEsol+U search for the lowest filling of the orbitals (32 atoms, 8 k-points, spin-polarised, light settings): 10 s on 4 vCPUs (AMD EPYC).", "PBEsol+U relaxation (32 atoms, 54 k-points, spin-polarised, 4 steps): 26 s on 16 vCPUs (AMD EPYC).", "PBEsol+U single point with band energies, 3 runs (32 atoms, 128 k-points, spin-polarised): from 34 s (bands at 9 k-points) to 44 s (bands at 38 k-points) on 16 vCPUs, summing to 1.9 min.", "PBEsol+U DFPT Γ-point phonons, permittivity and Born charges with their ground state (32 atoms, 72 k-points, 288-point k-mesh for the field's response in a reduced basis, spin-polarised): 43 min on 32 vCPUs (AMD EPYC).", "Together these used 24 vCPU-hours."]}}